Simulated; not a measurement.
{"formula": "Cu7In3", "space_group": "P-1", "property": "plasma frequency and Fermi velocity", "method": {"name": "r²SCAN", "program": "The DFT code and BoltzTraP2 26.3.1", "known_error": "In our tests on 28 metals, its plasma frequencies missed the measured ones by 13% in the median and were mostly too high, most of all in the magnets Fe and FeSn, at 1.7 and 2.6 times the measured."}, "notes": ["The sums over the Fermi surface are at 300 K, without spin–orbit coupling. The plasma frequency is Drude's, unscreened. All electrons are taken to have one mean free path λ, which isn't calculated. Correlations that make electrons heavier are left out."], "caution": "Some of these results are doubtful; see the notes after them.", "structure": {"cell": {"a": 6.676, "b": 9.061, "c": 10.009, "alpha": 73.49, "beta": 83.04, "gamma": 90.03}, "sites": [["Cu", "1a", 0, 0, 0], ["Cu", "1b", 0, 0, 0.5], ["Cu", "2i", 0.0307, 0.9825, 0.2497], ["Cu", "2i", 0.0698, 0.7661, 0.914], ["Cu", "2i", 0.1408, 0.2394, 0.2868], ["Cu", "2i", 0.1539, 0.5735, 0.7724], ["Cu", "2i", 0.1545, 0.5397, 0.3041], ["Cu", "2i", 0.2284, 0.4505, 0.5641], ["Cu", "2i", 0.2428, 0.8579, 0.6644], ["Cu", "2i", 0.2732, 0.15, 0.585], ["Cu", "2i", 0.3016, 0.1459, 0.063], ["Cu", "2i", 0.3362, -0.0006, 0.8392], ["Cu", "2i", 0.4396, 0.7071, 0.8667], ["Cu", "2i", 0.4583, 0.6903, 0.3482], ["Cu", "2i", 0.4719, 0.4132, 0.8648], ["In", "2i", 0.0773, 0.7185, 0.4828], ["In", "2i", 0.1427, 0.2652, 0.8173], ["In", "2i", 0.2079, 0.4707, 0.0568], ["In", "2i", 0.3252, 0.8371, 0.1044], ["In", "2i", 0.3813, 0.0067, 0.365], ["In", "2i", 0.4792, 0.3625, 0.3781]], "relaxed_in": "r²SCAN", "starting_structure": "a measured one from the Crystallography Open Database"}, "values": {"plasma_frequency_eV": 4.79, "rms_fermi_velocity_1e5_m_per_s": 7.47, "resistivity_times_mean_free_path_1e-16_ohm_m2": 17.2, "lowest_plasma_frequency_eV": 4.29, "highest_plasma_frequency_eV": 5.17, "resistivity_times_mean_free_path_along_best_axis_1e-16_ohm_m2": 15.3, "resistivity_times_mean_free_path_along_worst_axis_1e-16_ohm_m2": 20.6}, "ground_state": {"method": "r²SCAN", "program": "dft", "energy_above_hull_meV_per_atom": 0, "magnetic_order": "none"}, "notes_on_the_results": {"notes": ["The plasma frequency is 5.17 eV at 24° from [11−1], 4.86 at 10° from [101] and 4.29 at 13° from [1−10], with a root mean square of 4.79. On their own k-mesh, these sums have 0.23 states per eV and atom at the Fermi level.", "The resistivity times λ is 15.3 × 10⁻¹⁶ Ω m² at 28° from the normal to the bc plane, 16.5 at 19° from [101] and 20.6 at 20° from [1−10], with a harmonic mean of 17.2.", "A check of the slopes at some points suggests that the interpolation makes the plasma frequency about 3% too low."]}, "run_times": {"this_property": ["r²SCAN single point with band energies, 68 runs (40 atoms, 96 k-points): from 1.7 min (bands at 68 k-points) to 4.8 min (bands at 274 k-points) on 16 vCPUs, summing to 3.5 h.", "BoltzTraP2, band interpolation and Boltzmann transport, 4 runs (40 atoms): from 3 s (11 bands, 68 irreducible k-points) to 11 s (12 bands, 1,540 irreducible k-points) on 4 vCPUs (Intel Xeon), summing to 24 s.", "BoltzTraP2, band interpolation and Boltzmann transport, 2 runs (40 atoms, 12 bands): 59 s (4,336 irreducible k-points) and 2.5 min (8,779 irreducible k-points) on 32 vCPUs (AMD EPYC).", "Together these used 58 vCPU-hours."]}}